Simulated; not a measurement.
{"formula": "SrSi(PO4)2", "space_group": "C2/m", "property": "orbital make-up of the electronic states", "method": {"name": "r²SCAN, with Löwdin's projections of the states", "program": "our DFT code", "known_error": "In our tests on 61 crystals, our DFT code and VASP agreed within 0.05 eV on a centre and 1 point on a share nine times in ten, but another choice of orbitals often changes a share by 10 to 60% of itself, and typically moves a centre by 0.1 eV, or by 0.3 for an early metal's d and 0.7 for a metal's p."}, "notes": ["Our DFT code projects the states on free atoms' orbitals, made orthogonal by Löwdin's method, and our own script averages over energy, so counts and shares are approximate.", "A shell's centre is the mean energy of the middle 80% of its filled states, over all its element's atoms, and its marks are the means around their 10% and 90% points. Its count includes its share of the bonds, so a formally empty shell has one too.", "What a shell has below the lowest energy that is counted, as in the 2s bands of N, O and F, is left out, so its count can be short.", "Energies are from the valence-band top, and states are counted down to −12 eV. A shell may have gaps between its marks, so its centre is a mean and needn't be a level. Weight in a distant band can pull a mark far out, and the centre too.", "The shares of the highest filled and the lowest empty state are means over any states that are degenerate with them. Those within 0.3 eV can differ, since a flatter band nearby can outweigh that state.", "The empty d shell of Sr is projected on for the shares, and not for the counts.", "The d shell of Sr is wide enough to take in part of the neighbours' states, so its weight in the filled states can be too high.", "The remaining notes are on the crystal's structure and ground state.", "The gap in r²SCAN is typically 20 to 30% too narrow, by our tests."], "caution": "Some of these results are doubtful; see the notes after them.", "values": {"filled_shells": {"Si 3p": {"electrons_per_atom": 1.0, "centre_eV": -7.27, "lower_mark_eV": -9.2, "upper_mark_eV": -3.7}, "P 3p": {"electrons_per_atom": 1.1, "centre_eV": -5.52, "lower_mark_eV": -8.3, "upper_mark_eV": -2.5}, "O 2p": {"electrons_per_atom": 5.1, "centre_eV": -3.08, "lower_mark_eV": -7.6, "upper_mark_eV": -0.7}}, "shares_within_0.3_eV_of_the_valence_band_top_percent": {"O 2p": 98, "the rest": 1}, "shares_within_0.3_eV_of_the_conduction_band_bottom_percent": {"Sr 4d": 7, "O 2p": 3, "P 3p": 1, "the rest": 89}, "shares_of_the_highest_filled_state_percent": {"O 2p": 99, "the rest": 1}, "shares_of_the_lowest_empty_state_percent": {"Sr 4d": 6, "O 2p": 2, "the rest": 92}}, "structure": {"cell": {"a": 7.774, "b": 4.973, "c": 7.264, "beta": 94.26}, "sites": [["Sr", "2a", 0, 0, 0], ["Si", "2c", 0, 0, 0.5], ["P", "4i", 0.3654, 0, 0.7017], ["O", "4i", 0.2199, 0, 0.5502], ["O", "4i", 0.3135, 0, 0.8977], ["O", "8j", 0.0213, 0.2471, 0.3238]], "relaxed_in": "r²SCAN", "starting_structure": "a calculated one from the Open Quantum Materials Database"}, "ground_state": {"method": "r²SCAN", "program": "our DFT code", "energy_above_hull_meV_per_atom": 0, "magnetic_order": "none"}, "notes_on_the_results": {"notes": ["The rest of the states lies in shells that aren't named, such as most elements' outer s, or in no orbital, as between the atoms. At the conduction-band bottom it is so large that the named shells are a poor description. Most metals' empty p shells aren't projected on, so their neighbours' counts and shares take in part of that weight."]}, "run_times": {"this_property": ["Our DFT code, r²SCAN single point with density of states, 2 runs (12 atoms, 144 k-points, 1,352-point k-mesh for the density of states): 12 to 17 s each on 16 vCPUs (AMD EPYC).", "Of these, the runs added for the analysis of the shells (methods run: r²SCAN) used 4.5 vCPU-minutes.", "Of these, the runs added for the analysis of the band edges (methods run: r²SCAN) used 3.2 vCPU-minutes.", "A calculation may also rest on runs that weren't added for it."]}}